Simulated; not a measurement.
{"formula": "C6H4N2O7U", "space_group": "P2_12_12_1", "property": "effective masses", "method": {"name": "r²SCAN+rVV10 without spin–orbit coupling or phonons, as the bare bands' conductivity masses, averaged over each edge's carriers at 300 K", "program": "The DFT code and BoltzTraP2 26.3.1"}, "notes": ["A carrier's mass is the harmonic mean over directions.", "The distance to the next band is the least at one k-point, among the states within 0.1 eV of the edge.", "A density-of-states mass gives the effective density of states at 300 K, and can lie under the conductivity mass where a band isn't parabolic.", "Values are capped at 50 mₑ. A heavier mass is only rough, and the interpolation's noise can make it far too light.", "In reality an actinide's 5f bands are much changed by spin–orbit coupling and by correlation, which are left out, so the figures for any edge that is made of them are only a rough guide.", "Coordinates of k are in the reciprocal axes of the conventional cell.", "The remaining notes are on the crystal's structure and ground state.", "Where empty 5f levels set the gap, that in r²SCAN+rVV10 can be far narrower than a hybrid functional's, and we haven't tested it against measurement.", "With spin–orbit coupling a gap in r²SCAN+rVV10 is usually too narrow, so it needn't be nearer the real one than the gap without."], "caution": "Some of these results are doubtful; see the notes after them.", "structure": {"cell": {"a": 8.826, "b": 9.85, "c": 10.294}, "sites": [["U", "4a", 0.0931, 0.0835, 0.46], ["C", "4a", 0.01, 0.3719, 0.3063], ["C", "4a", 0.0535, 0.4279, 0.4354], ["C", "4a", 0.059, 0.5648, 0.4676], ["C", "4a", 0.1256, 0.3713, 0.6414], ["C", "4a", 0.1296, 0.5085, 0.6742], ["C", "4a", 0.1621, 0.2556, 0.7308], ["O", "4a", 0.0059, 0.2445, 0.2981], ["O", "4a", 0.0177, 0.9521, 0.285], ["O", "4a", 0.0939, 0.566, 0.9783], ["O", "4a", 0.1668, 0.1403, 0.6739], ["O", "4a", 0.1871, 0.8664, 0.5274], ["O", "4a", 0.183, 0.2785, 0.8475], ["O", "4a", 0.2222, 0.8921, 0.8965], ["N", "4a", 0.089, 0.3333, 0.5221], ["N", "4a", 0.0984, 0.6044, 0.587], ["H", "4a", 0.0324, 0.6421, 0.3961], ["H", "4a", 0.1387, 0.7901, 0.5737], ["H", "4a", 0.1582, 0.5396, 0.7722], ["H", "4a", 0.2537, 0.1792, 0.9565]], "relaxed_in": "r²SCAN+rVV10", "starting_structure": "a measured one from the Crystallography Open Database"}, "values": {"electron_mass_mₑ": "over 50", "electron_masses_by_direction_mₑ": {"along b": "over 50", "along a": "over 50", "along c": "over 50"}, "electron_density_of_states_mass_mₑ": 36, "effective_density_of_conduction_states_at_300_K_per_cm3": 5.4e+21, "conduction_bottom_at": "zone-boundary point k = (0, 0, 0.5)", "distance_to_the_next_conduction_band_eV": 0.0, "hole_mass_mₑ": 11, "hole_masses_by_direction_mₑ": {"along b": 5.2, "along c": 18, "along a": "over 50"}, "hole_density_of_states_mass_mₑ": 12, "effective_density_of_valence_states_at_300_K_per_cm3": 1e+21, "valence_top_at": "zone-boundary point k = (0, 0.5, 0)", "distance_to_the_next_valence_band_eV": 0.0}, "ground_state": {"method": "r²SCAN+rVV10", "program": "dft", "energy_above_hull_meV_per_atom": 167, "magnetic_order": "none"}, "notes_on_the_results": {"notes": ["The conduction band comes within 0.02 eV of its bottom at the zone-boundary point k = (0, 0.5, 0) too.", "Electrons, whose edge lies at the zone-boundary point k = (0, 0, 0.5): 95 mₑ along b, 98 along a and 340 along c, with a harmonic mean of 130. Their band comes within 0.02 eV of that edge at the zone-boundary point k = (0, 0.5, 0), where the gap counts as direct. Their density-of-states mass, with all bands and valleys, is 35.8 mₑ. Two bands meet at the edge, to within 5 meV.", "Holes, whose edge lies at the zone-boundary point k = (0, 0.5, 0): 5.19 mₑ along b, 18.2 along c and 70 along a, with a harmonic mean of 11.5. Their density-of-states mass, with all bands and valleys, is 12.0 mₑ. Two bands meet at the edge, to within 5 meV.", "The remaining notes are on the crystal's structure and ground state.", "An estimate puts this formula's other structure higher. It rests on a stored DFT result in the DFT code's r²SCAN, shifted by a fit to the scale of the DFT code's r²SCAN+rVV10. Only the shift depends on a structure that a learned potential relaxed.", "The ground state's band edges weren't searched for again with spin–orbit coupling, so its gap with that may be too wide."], "on_the_method": {"known_error": "We have no test on bands as narrow as its electrons' and holes', whose masses depend strongly on the functional, and whose real carriers often hop as small polarons."}}, "run_times": {"this_property": ["r²SCAN+rVV10 single point with band energies, 6 runs (80 atoms, 3×3×3 k-mesh): from 36 s (bands at 2 k-points) to 7.5 min (bands at 320 k-points) on 16 vCPUs, summing to 17 min.", "BoltzTraP2, band interpolation and Boltzmann transport (80 atoms, 26 bands, 187 irreducible k-points): 5 s on 4 vCPUs (AMD EPYC).", "Together these used 4.5 vCPU-hours."]}}